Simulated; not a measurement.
{"formula": "BaCaNi4Si2", "space_group": "P-6m2", "property": "plasma frequency and Fermi velocity", "method": {"name": "r²SCAN", "program": "The DFT code and BoltzTraP2 26.3.1", "known_error": "In our tests on 28 metals, its plasma frequencies missed the measured ones by 13% in the median and were mostly too high, most of all in the magnets Fe and FeSn, at 1.7 and 2.6 times the measured."}, "notes": ["BoltzTraP2 interpolated the bands from 280 irreducible k-points. The sums over the Fermi surface are at 300 K, without spin–orbit coupling. The plasma frequency is Drude's, unscreened. All electrons are taken to have one mean free path λ, which isn't calculated. Correlations that make electrons heavier are left out."], "structure": {"cell": {"a": 3.993, "c": 10.554}, "sites": [["Ba", "1a", 0, 0, 0], ["Ca", "1d", "1/3", "2/3", 0.5], ["Ni", "2g", 0, 0, 0.3008], ["Ni", "2h", "1/3", "2/3", 0.2326], ["Si", "2i", "2/3", "1/3", 0.268]], "relaxed_in": "r²SCAN", "starting_structure": "a calculated one from the Open Quantum Materials Database"}, "values": {"plasma_frequency_eV": 4.95, "rms_fermi_velocity_1e5_m_per_s": 5.39, "resistivity_times_mean_free_path_1e-16_ohm_m2": 11.8, "lowest_plasma_frequency_eV": 0.76, "highest_plasma_frequency_eV": 6.04, "resistivity_times_mean_free_path_along_best_axis_1e-16_ohm_m2": 7.98, "resistivity_times_mean_free_path_along_worst_axis_1e-16_ohm_m2": 238}, "ground_state": {"method": "r²SCAN", "program": "dft", "energy_above_hull_meV_per_atom": 19, "magnetic_order": "none"}, "notes_on_the_results": {"notes": ["The plasma frequency is 6.04 eV in the ab plane and 0.76 along c, with a root mean square of 4.95. On their own k-mesh, these sums have 0.59 states per eV and atom at the Fermi level.", "The resistivity times λ is 7.98 × 10⁻¹⁶ Ω m² in the ab plane and 238 along c, with a harmonic mean of 11.8."]}, "run_times": {"this_property": ["r²SCAN single point with band energies, 2 runs (8 atoms, 400 k-points): 25 s (bands at 57 k-points) and 37 s (bands at 132 k-points) on 4 vCPUs (AMD EPYC).", "r²SCAN single point with band energies, 3 runs (8 atoms, 400 k-points): from 12 s (bands at 280 k-points) to 23 s (bands at 320 k-points) on 16 vCPUs (AMD EPYC), summing to 49 s.", "BoltzTraP2, band interpolation and Boltzmann transport, 3 runs (8 atoms, 4 bands): from 6 s (57 irreducible k-points) to 6 s (280 irreducible k-points) on 4 vCPUs (AMD EPYC), summing to 18 s.", "Together these used 18 vCPU-minutes."]}}